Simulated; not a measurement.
{"material": "amorphous SiO₂/largely crystalline HfO₂ with an oxide layer of Li, at 3.6×10¹⁴ cations/cm²", "family": "thinner and thicker dipole layers between amorphous silica and largely crystalline hafnia", "design": {"dopant": "Li", "codopant": null, "share": 50, "cations": 4}, "added_cations_1e14_per_cm2": {"Li": 3.63}, "method": "Learned potentials made this structure. NEP89 quenched the two films, and PET-MAD relaxed them, and then, with every mass set to 25 u, melted the middle of the stack at 5000 K, held it at 3200 K for 4.5 ps, cooled it to 1400 K in 9 ps and then to 100 K, and relaxed it. r²SCAN at 500 eV (PAW, Γ point, dipole correction) then relaxed it for up to 12 steps, towards 0.12 eV/Å. Atoms tagged 0 stayed where the potentials put them, and those tagged 2 moved as one body. The undoped stacks' and crystalline oxides' values were calculated beforehand in the DFT code, with the same PAW files. A threshold shift is the vacuum step of a blank, which is the same stack with a layer of HfO₂, less this stack's. The blank's layer has as many cations as this one. What HSE06 adds to the blank is taken from a blank with eight. No cell was tested for whether bonds still join the silica to the hafnia.", "check_against_measurements": "At this dose the method failed its check. With La, Al and Y, mean shifts from the blank were 0.165 V off, where predicting no shift gives 0.166, though the three came out in the measured order. From the stack with no layer, which wasn't the check's zero, they were 0.05 V off. The measured values were interpolated or scaled from other doses, and the other elements and quantities are unchecked at this one. No measured shift was compared for Li.", "limits": "There is no silicon channel, gate metal or fixed charge, and the layer was put at the interface by hand. The potentials have no explicit long-range electrostatics. PET-MAD's energies favour large dipoles more than r²SCAN's do, so it probably exaggerates differences between layers. The slab's free faces can set its gap. The melt's height is fixed by an assumed volume for each oxide, which the added thickness mostly repeats.", "note": "This is one small glass. Its step scatters from glass to glass by 0.6 to 1.2 V, depending on the layer, so only the mean of many is a prediction. A state's shares are as the DFT code divides it among the atoms, and another division would give other shares.", "zero_of_the_shifts": "The blank only adds HfO₂ to HfO₂, which should shift nothing, yet its vacuum step lies 0.21 ± 0.05 V from that of the stack with no layer, for an unknown cause. So the zero of these shifts is unsure by about that much, and those from the blank were mostly more negative than the measured ones.", "threshold_shift_of_all_cells_V": {"mean": -0.721, "standard_error": 0.085, "cells": 127, "mean_from_the_stack_with_no_layer": -0.509}, "r2SCAN": {"vacuum_step_hafnia_less_silica_eV": -0.627, "slab_gap_eV": 4.502, "highest_filled_state_shares": {"Si": 0.0, "O": 0.95, "Hf": 0.05, "Li": 0.0}, "lowest_empty_state_shares": {"Si": 0.01, "O": 0.4, "Hf": 0.59, "Li": 0.0}, "threshold_shift_V": -0.814, "largest_force_left_eV_per_angstrom": 0.051, "dopants": {"Li": {"effective_coordination_number": 3.74, "oxygen_bond_angstrom": 2.026, "share_of_its_oxygens_on_Si": 0.57, "share_of_its_oxygens_on_Hf": 0.64}}, "Si_O_Si_bridges": 43, "oxygens_on_one_Si": 10, "O_O_bonds": 0}, "structure_from_the_learned_potentials": {"cell_angstrom": [10.5, 10.5, 27.0], "elements": "Si Si Si O O Si O Si O O O O O Si O Si O Si O O O Si O O Si O O O O O Si Si Si O Si Si O Si O O O O Si O Si O O O O O Si Si O O O Si Si O O O Si O O Si O O O O O O O O O O Hf O Hf Hf Hf O O Hf O O O O O O Hf Hf O Hf Hf O O Hf Hf O O Hf Hf Hf O O O Hf O Hf O Hf Hf O O O O O Hf O O Hf O O O O O O O O O O Hf O O O O O Hf O O Hf O O O Hf Li Li O Li O Li", "tags": "011111111000010101011101111100100011001111100111110000000001000010010111211122221121122112212122121221212111221211121122111121211211222121222221111111", "positions_angstrom": [[6.223, 4.49, 6.637], [6.382, 3.976, 9.762], [8.729, 2.564, 10.872], [3.654, 2.804, 12.253], [9.998, 8.396, 11.078], [1.854, 5.54, 10.335], [0.976, 5.062, 9.118], [3.862, 4.045, 13.29], [1.337, 4.898, 11.719], [4.187, 0.811, 5.987], [7.568, 8.087, 6.088], [6.368, 3.982, 8.165], [7.666, 4.291, 5.889], [4.564, 5.93, 10.956], [9.73, 7.758, 7.569], [4.82, 1.901, 11.549], [4.166, 2.169, 8.181], [8.84, 7.539, 11.91], [9.373, 4.705, 7.824], [9.015, 2.299, 12.408], [3.504, 8.181, 13.469], [1.887, 8.429, 13.27], [4.89, 8.663, 6.442], [3.747, 8.475, 16.112], [0.382, 5.584, 12.857], [5.912, 5.415, 10.282], [6.568, 9.536, 10.588], [5.818, 1.278, 12.583], [3.679, 10.112, 8.28], [10.27, 10.38, 7.297], [7.369, 10.476, 9.484], [9.988, 9.17, 8.311], [6.169, 7.696, 6.897], [6.127, 0.39, 8.462], [6.405, 7.944, 10.141], [4.545, 8.009, 14.724], [9.416, 6.224, 5.54], [9.2, 7.764, 6.035], [10.074, 3.073, 10.15], [5.159, 3.821, 14.248], [1.172, 6.984, 13.235], [1.787, 7.132, 10.399], [1.012, 8.51, 10.512], [8.571, 9.499, 8.988], [10.389, 3.931, 8.836], [4.918, 7.559, 10.823], [8.065, 1.237, 10.183], [7.786, 3.81, 10.499], [3.412, 5.311, 10.012], [9.473, 6.081, 12.225], [9.216, 4.729, 6.193], [3.746, 9.859, 6.66], [6.428, 7.874, 8.521], [5.076, 3.48, 6.032], [2.205, 9.547, 6.12], [0.645, 10.102, 5.964], [0.906, 2.618, 6.294], [0.977, 9.071, 8.931], [0.717, 1.18, 5.492], [5.452, 2.82, 10.365], [3.995, 2.358, 6.561], [5.842, 6.102, 6.599], [2.51, 2.918, 6.168], [4.596, 0.791, 8.943], [4.212, 0.702, 10.541], [0.59, 2.769, 7.914], [10.373, 3.712, 5.618], [1.882, 9.193, 11.75], [10.183, 8.895, 5.269], [7.656, 7.237, 10.841], [8.29, 8.328, 13.192], [4.21, 5.434, 12.441], [9.931, 4.866, 19.909], [4.613, 0.682, 18.147], [9.021, 1.956, 14.359], [5.214, 6.607, 15.099], [1.182, 0.732, 20.202], [6.431, 8.64, 21.299], [2.927, 3.393, 21.301], [6.431, 10.114, 19.91], [6.466, 4.783, 16.749], [10.123, 2.428, 17.591], [6.43, 2.141, 19.716], [1.101, 0.916, 18.049], [1.28, 8.666, 17.478], [4.679, 2.097, 21.674], [1.18, 2.102, 21.674], [2.925, 0.549, 16.147], [6.632, 2.697, 17.042], [9.93, 3.395, 21.302], [2.932, 10.116, 19.916], [9.971, 7.404, 17.384], [6.427, 3.392, 21.301], [10.398, 1.417, 15.756], [1.18, 7.35, 21.675], [9.934, 8.644, 21.303], [4.958, 10.205, 16.474], [2.931, 2.144, 19.716], [6.489, 8.898, 16.956], [4.68, 0.73, 20.201], [4.678, 5.978, 20.195], [7.844, 8.88, 15.141], [6.434, 7.39, 19.712], [4.645, 6.35, 17.987], [8.176, 2.097, 21.672], [0.974, 10.172, 16.186], [0.092, 4.496, 14.002], [2.964, 1.97, 17.606], [8.181, 7.347, 21.668], [1.18, 5.983, 20.199], [6.588, 6.853, 17.378], [1.176, 4.544, 21.728], [9.737, 4.097, 16.66], [1.598, 3.334, 17.143], [2.777, 5.857, 16.24], [4.679, 4.538, 21.722], [1.002, 4.828, 15.808], [4.49, 3.221, 17.156], [9.936, 2.146, 19.718], [2.931, 8.642, 21.301], [5.691, 9.162, 14.52], [2.764, 4.261, 14.45], [0.115, 6.582, 15.782], [8.223, 1.734, 17.823], [8.179, 4.539, 21.724], [1.101, 6.165, 18.124], [9.933, 10.116, 19.914], [8.332, 6.34, 18.163], [8.129, 0.272, 14.301], [6.43, 4.864, 19.909], [2.76, 7.259, 17.623], [7.918, 7.013, 15.807], [4.682, 7.345, 21.668], [2.929, 7.393, 19.714], [9.941, 7.396, 19.715], [5.901, 1.274, 15.86], [8.179, 5.978, 20.197], [9.518, 9.192, 16.348], [2.927, 4.866, 19.913], [8.18, 0.728, 20.201], [4.682, 9.787, 21.726], [8.179, 9.788, 21.727], [1.183, 9.792, 21.731], [4.502, 4.843, 15.908], [6.984, 10.359, 12.738], [3.943, 9.301, 11.436], [1.278, 9.411, 14.362], [8.237, 4.983, 15.725], [7.676, 2.997, 15.261], [6.058, 2.167, 14.206]]}, "structure_after_r2SCAN": {"cell_angstrom": [10.5, 10.5, 27.0], "elements": "Si Si Si O O Si O Si O O O O O Si O Si O Si O O O Si O O Si O O O O O Si Si Si O Si Si O Si O O O O Si O Si O O O O O Si Si O O O Si Si O O O Si O O Si O O O O O O O O O O Hf O Hf Hf Hf O O Hf O O O O O O Hf Hf O Hf Hf O O Hf Hf O O Hf Hf Hf O O O Hf O Hf O Hf Hf O O O O O Hf O O Hf O O O O O O O O O O Hf O O O O O Hf O O Hf O O O Hf Li Li O Li O Li", "tags": "011111111000010101011101111100100011001111100111110000000001000010010111211122221121122112212122121221212111221211121122111121211211222121222221111111", "positions_angstrom": [[6.223, 4.49, 6.637], [6.395, 4.038, 9.756], [8.732, 2.598, 10.855], [3.731, 2.846, 12.328], [10.072, 8.497, 11.079], [1.873, 5.577, 10.309], [0.982, 5.06, 9.114], [4.001, 4.133, 13.292], [1.343, 4.987, 11.709], [4.187, 0.811, 5.987], [7.568, 8.087, 6.088], [6.368, 3.982, 8.165], [7.666, 4.291, 5.889], [4.581, 5.986, 10.907], [9.73, 7.758, 7.569], [4.882, 1.972, 11.556], [4.166, 2.169, 8.181], [8.905, 7.7, 11.938], [9.373, 4.705, 7.824], [9.067, 2.45, 12.386], [3.743, 8.39, 13.388], [2.107, 8.57, 13.225], [4.89, 8.663, 6.442], [4.067, 8.758, 16.018], [0.511, 5.758, 12.888], [5.948, 5.501, 10.232], [6.572, 9.554, 10.577], [5.956, 1.402, 12.54], [3.679, 10.112, 8.28], [10.27, 10.38, 7.297], [7.376, 10.492, 9.49], [9.988, 9.17, 8.311], [6.169, 7.696, 6.897], [6.127, 0.39, 8.462], [6.448, 7.958, 10.146], [4.838, 8.291, 14.622], [9.416, 6.224, 5.54], [9.2, 7.764, 6.035], [10.085, 3.057, 10.127], [5.383, 4.02, 14.149], [1.41, 7.111, 13.202], [1.813, 7.166, 10.362], [1.08, 8.562, 10.505], [8.571, 9.499, 8.988], [10.389, 3.931, 8.836], [4.942, 7.606, 10.796], [8.07, 1.262, 10.183], [7.805, 3.854, 10.468], [3.432, 5.344, 9.971], [9.569, 6.283, 12.365], [9.216, 4.729, 6.193], [3.746, 9.859, 6.66], [6.428, 7.874, 8.521], [5.076, 3.48, 6.032], [2.205, 9.547, 6.12], [0.645, 10.102, 5.964], [0.906, 2.618, 6.294], [0.977, 9.071, 8.931], [0.717, 1.18, 5.492], [5.423, 2.933, 10.367], [3.995, 2.358, 6.561], [5.842, 6.102, 6.599], [2.51, 2.918, 6.168], [4.596, 0.791, 8.943], [4.265, 0.764, 10.552], [0.59, 2.769, 7.914], [10.373, 3.712, 5.618], [2.017, 9.26, 11.68], [10.183, 8.895, 5.269], [7.717, 7.308, 10.887], [8.391, 8.609, 13.145], [4.237, 5.505, 12.393], [10.319, 5.219, 19.834], [4.981, 0.981, 18.058], [9.343, 2.237, 14.324], [5.528, 6.887, 14.956], [1.57, 1.084, 20.127], [6.819, 8.992, 21.224], [3.315, 3.746, 21.226], [6.819, 10.466, 19.835], [6.804, 5.088, 16.66], [10.473, 2.697, 17.532], [6.818, 2.494, 19.641], [1.483, 1.202, 17.977], [1.665, 8.968, 17.402], [5.067, 2.449, 21.599], [1.569, 2.454, 21.599], [3.277, 0.857, 16.053], [6.977, 2.987, 16.973], [10.319, 3.748, 21.226], [3.32, 10.469, 19.841], [10.357, 7.725, 17.336], [6.816, 3.744, 21.226], [10.754, 1.688, 15.689], [1.569, 7.702, 21.6], [10.322, 8.997, 21.228], [5.262, 10.525, 16.362], [3.319, 2.496, 19.641], [6.815, 9.191, 16.835], [5.068, 1.082, 20.126], [5.066, 6.331, 20.12], [8.17, 9.182, 15.143], [6.822, 7.742, 19.637], [5.017, 6.681, 17.913], [8.565, 2.449, 21.598], [1.339, 10.456, 16.11], [0.284, 4.688, 14.066], [3.324, 2.274, 17.537], [8.57, 7.699, 21.593], [1.568, 6.336, 20.124], [6.96, 7.14, 17.299], [1.565, 4.896, 21.653], [10.063, 4.381, 16.67], [1.935, 3.633, 17.158], [3.144, 6.138, 16.15], [5.067, 4.89, 21.647], [1.335, 5.1, 15.819], [4.841, 3.527, 17.076], [10.325, 2.498, 19.643], [3.32, 8.995, 21.226], [5.947, 9.472, 14.404], [2.962, 4.38, 14.488], [0.46, 6.863, 15.74], [8.569, 2.002, 17.766], [8.567, 4.892, 21.649], [1.488, 6.469, 18.044], [10.321, 10.469, 19.84], [8.708, 6.674, 18.087], [8.417, 0.566, 14.332], [6.818, 5.216, 19.834], [3.141, 7.551, 17.539], [8.253, 7.296, 15.719], [5.07, 7.697, 21.593], [3.318, 7.746, 19.639], [10.329, 7.748, 19.64], [6.226, 1.582, 15.778], [8.568, 6.331, 20.122], [9.875, 9.485, 16.304], [3.316, 5.218, 19.838], [8.568, 1.081, 20.126], [5.071, 10.139, 21.651], [8.567, 10.141, 21.652], [1.571, 10.144, 21.656], [4.857, 5.125, 15.798], [7.036, 10.449, 12.888], [4.086, 9.359, 11.422], [1.552, 9.598, 14.306], [8.618, 5.281, 15.629], [8.007, 3.285, 15.207], [6.385, 2.417, 14.088]]}, "run_times": ["melt and quench of 2 cells with the learned potential PET-MAD, 64 runs (150 atoms): 2,123 to 4,184 s each on 4 vCPUs (AMD EPYC, Intel Xeon).", "r²SCAN relaxation, 127 runs (150 atoms): 63 to 584 s each on 16 vCPUs (AMD EPYC, Intel Xeon).", "HSE06 single point, 4 runs (150 atoms): 293 to 664 s each on 16 vCPUs (AMD EPYC)."]}